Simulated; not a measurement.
{"formula": "KMgF3", "space_group": "Pm-3m", "property": "point defect", "of": {"defect": "interstitial Mg"}, "method": {"name": "HSE06 supercell at one k-point, with the atoms held where r²SCAN left them after a search in PBEsol, and corrected for its size", "program": "VASP 6.6.1, with our DFT code for the band gap and the permittivities, and pydefect 0.10.1 for the correction"}, "notes": ["Charges from +2 to 0 were calculated, in a supercell of 60 atoms whose images lie 9.8 Å apart. There, at one mean-value k-point, away from Γ, VASP relaxed seven defect structures with PBEsol, and then, with r²SCAN, the best at each charge that the defect held. A relaxation stops, often at its first step in the second functional, once it is predicted to gain under 4 meV more in the first or 8 meV in the second, and that gain is counted. One that runs out of steps may have up to 50 meV left. The size correction (after Kumagai and Oba) uses a static permittivity of 6.2.", "Only its likeliest places were calculated, so a lower one may have been missed. Only the nearest neighbours are listed, so longer bonds may be left out.", "The remaining notes are on the crystal's structure and ground state.", "The gap of a halide in r²SCAN is typically 25 to 35% too narrow, by our tests."], "caution": "Some of these results are doubtful; see the notes after them.", "values": {"host_band_gap_eV": 9.61, "stable_charges": [2, 1, 0], "further_charges_may_be_stable": true, "transition_levels": [{"charges": "+2/+1", "above_valence_band_eV": 7.34, "below_conduction_band_eV": 2.27}, {"charges": "+1/0", "above_valence_band_eV": 8.36, "below_conduction_band_eV": 1.24}]}, "structure": {"cell": {"a": 3.981}, "sites": [["K", "1a", 0, 0, 0], ["Mg", "1b", 0.5, 0.5, 0.5], ["F", "3c", 0, 0.5, 0.5]], "relaxed_in": "r²SCAN", "starting_structure": "a measured one from the Crystallography Open Database"}, "ground_state": {"method": "r²SCAN", "program": "our DFT code", "energy_above_hull_meV_per_atom": 0, "magnetic_order": "none"}, "notes_on_the_results": {"notes": ["VASP then ran HSE06 on three of the defect's structures and on the perfect cell, with the atoms held. Those are the states that were stable in r²SCAN or might become so, and the hybrid hasn't tested any other charge. The valence-band top is the perfect cell's highest level, moved by r²SCAN's step from its k-point to the true top, and the gap of 9.6 eV is HSE06's by our DFT code.", "As the Fermi level rises through the gap, the defect's charge goes from +2 to +1, then 0. (+2/+1) lies 7.34 eV above the valence-band top and 2.27 eV below the conduction-band bottom. (+1/0) lies 8.36 eV above the valence-band top and 1.24 eV below the conduction-band bottom. No negative state was found to be stable in the gap.", "Counting from the valence-band top, the study from r²SCAN's energies, in the same gap, has (+2/+1) at 7.32 eV; (+1/0) at 8.65 eV.", "At a charge of +2, it has 4 F at 1.86 Å. At a charge of +1, with one unpaired electron and 71% of the atoms' spin on one K and one Mg, it has 4 F at 1.97 Å, and one K atom has moved 1.0 Å away from it. At a charge of 0, it has 4 F at 2.25 Å and 2 K at 2.69 Å, and 2 K atoms have moved 0.7 Å away from it.", "No run was made at a negative charge, since the search stops where PBEsol shows no level of the defect's own for more electrons, so such a state isn't ruled out.", "HSE06 often makes so wide a gap too narrow, by a few tenths of an eV or, in the widest, by over 2 eV, so levels may lie further from one edge or both than is given, and one just inside the true gap may be missed."], "on_the_method": {"known_error": "This sort of defect wasn't checked systematically, but donors' levels deeper than 0.1 eV were 0.3 eV from measured ones on average, and anion vacancies' 0.5 eV."}}, "run_times": {"this_property": ["Our DFT code, r²SCAN single point (5 atoms, 128 k-points): 5 s on 4 vCPUs (AMD EPYC).", "Our DFT code, HSE06 single point with band energies (5 atoms, 5×5×5 k-mesh, bands at 1 k-point): 14 s on 16 vCPUs (AMD EPYC).", "Our DFT code, r²SCAN single point with band energies (5 atoms, 250 k-points, bands at 4 k-points): 5 s on 4 vCPUs (AMD EPYC).", "Our DFT code, r²SCAN DFPT Γ-point phonons, permittivity and Born charges with their ground state (5 atoms, 128 k-points, further k-points of its own for the field's response): 13 s on 4 vCPUs (AMD EPYC).", "pydefect, finite-size charge corrections, 9 runs: 2 to 3 s each on 4 vCPUs (AMD EPYC), summing to 20 s.", "Its runs, timed or not, include those on the perfect crystal, and the semilocal search for the defect's structures."]}}